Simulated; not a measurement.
{"formula": "Cu2AgZn6", "space_group": "C2/m", "property": "optical response and colour of a metal", "method": {"name": "r²SCAN", "program": "dft", "known_error": "In our tests on 21 metals, its reflectance near 633 nm missed the measured one by 4 percentage points in the median, but by 19 to 28 in copper, TiN and AuAl₂, and in an earlier test by 38 in VN."}, "notes": ["The spectrum is that of independent particles, without local fields or spin–orbit coupling. The free electrons' damping isn't calculated, but taken as 0.1 eV. The transitions between bands are smeared by 0.1 eV, and their lifetimes, which would smooth peaks and dips, are left out.", "A reflectance is a flat surface's at normal incidence, and the colour is that of its mirror reflection in daylight. They and ε are means over polarisations. The film is free-standing and has that mean ε, and the sunlight is AM1.5G. The sphere is far smaller than the wavelength, and a value for a range is a mean over photon energy. The dip is the lowest clear local minimum from 390 to 750 nm, and its place is only rough.", "r²SCAN puts the filled d bands of Cu too high, so any transitions from them begin too low, in a true metal by some tenths of an eV.", "The lowest plasmon is taken as the first energy at which ε₁ rises through zero with an ε₂ under 2, or under 5 if that zero is sharp. The strongest peak of energy loss can lie far higher. Over 8 eV ε₁ often grazes zero, so the plasmon can be many eV wide, and another zero could have counted. Its energy hasn't been tested against measurement."], "caution": "The crystal's structure or ground state is in some doubt; see the notes after the results.", "values": {"unscreened_plasma_energy_of_free_electrons_eV": 7.49, "least_unscreened_plasma_energy_over_polarisations_eV": 7.23, "polarisation_of_plasmon_and_onset": "none, as they are those of the mean ε", "lowest_plasmon_eV": 12.21, "interband_onset_eV": null, "reflectance_percent": {"450 nm": 68, "550 nm": 67, "633 nm": 65, "650 nm": 65}, "permittivity_at_633_nm": {"ε1": -9.6, "ε2": 25}, "dip_in_reflectance": {"wavelength_nm": 690, "reflectance_percent": 64}, "interband_ε2": {"0.5 eV": 86, "0.75 eV": 55, "1 eV": 36, "1.25 eV": 20, "1.5 eV": 16, "2 eV": 25, "3 eV": 15, "5 eV": 4.0}, "plasmonic_quality_−ε1/ε2_at_633_nm": 0.38, "colour_CIELAB": {"L*": 85, "a*": 0, "b*": -1, "C*": 1}, "sunlight_absorbed_by_an_opaque_piece_percent": 25, "daylight_through_a_10_nm_film_percent": 16, "width_of_hyperbolic_range_eV": 0.0, "absorption_of_a_small_sphere_in_water_um2_per_um3": {"400 to 700 nm": 11, "700 to 1350 nm": 3.5}, "mean_interband_ε2_from_800_to_2500_nm": 39}, "structure": {"cell": {"a": 9.544, "b": 2.985, "c": 9.038, "beta": 107.37}, "sites": [["Cu", "4i", 0.3217, 0, 0.7532], ["Ag", "2a", 0, 0, 0], ["Zn", "4i", 0.0017, 0, 0.6805], ["Zn", "4i", 0.3159, 0, 0.1156], ["Zn", "4i", 0.3421, 0, 0.4522]], "relaxed_in": "r²SCAN", "starting_structure": "a calculated one from the Alexandria database"}, "ground_state": {"method": "r²SCAN", "program": "dft", "energy_above_hull_meV_per_atom": 59, "magnetic_order": "none"}, "notes_on_the_results": {"notes": ["The free electrons' plasma energy is 7.49 eV (7.6 along b, 7.6 nearly perpendicular to the ab plane and 7.2 at 3° from a). With the transitions between bands, the lowest plasmon lies at 12.21 eV, where the mean ε₁ rises through zero and ε₂, with the free electrons' part, is 1.2.", "Up to 8 eV, the mean ε₂ of the transitions between bands has a local peak of 25 at 2.0 eV. It is already over 1 at 0.3 eV, the lowest energy that is looked at, so no onset is given. A clear window, in which it stays under 1 just above the plasmon, is looked for only where the plasmon lies under 5 eV.", "At 633 nm, depending on the polarisation, the reflectance runs from 62 to 67%, a contrast of 4 points by the unrounded values.", "The absorption of a small sphere of it in water has no strong, clear peak between 0.5 and 5 eV, but rises to 116 μm² per μm³ by 5 eV. The sphere's plasmon needs ε₁ near −3.5 and a small ε₂.", "The remaining notes are on the crystal's structure and ground state.", "The crystal's relaxation moved far from the starting structure."]}, "run_times": {"this_property": ["r²SCAN single point with independent-particle optics (9 atoms, 480 k-points, 240-point k-mesh for the optics, 105 bands, k·p interpolation between the k-points): 1.7 min on 4 vCPUs (Intel Xeon)."]}}